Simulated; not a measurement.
{"material": "amorphous Ge₄₂Se₅₈", "family": "infrared chalcogenide glasses", "design": {"base": "Se", "second": "Ge", "second_percent": 42, "third": null, "third_percent": 0, "fourth": null, "fourth_percent": 0}, "nominal_atomic_percent": {"Ge": 42.0, "Se": 58.0}, "method": "One cell of this glass, which learned potentials quenched from the melt and DFT then relaxed. One cell's values scatter about the glass's. The melts were cooled under a load, which was chosen to bring six trial glasses near their measured densities. So fast a quench leaves more disorder than a real glass has, and the composition may really crystallise or unmix. VASP then calculated the cells in r²SCAN+rVV10 at one k-point, without spin. A cell counts as relaxed if no force is over 0.15 eV/Å. A learned potential proposes how the ions follow a strain or a field, and directions in which it slides are pinned. That can leave one cell's modulus a fifth too high. The moduli are Voigt's averages, an upper bound. Neighbours are counted within 0.4 Å of the sum of their covalent radii but not across four-membered rings, and their means are over the atoms. The mean bond length averages each kind of bond's median. The formation energy is from the elements' crystals and molecules, whose runs had their own cutoff and k-meshes, with no correction. The electrons' responses are plain r²SCAN's. The spectrum is of independent electrons on a finer mesh, with the empty bands raised by HSE06's shift. Tauc's line is fitted where α is 100,000 to 400,000 per cm. The index is at 1550 nm, from that spectrum alone. The index leaves out the defects' absorption, below the Tauc gap or under 0.25 eV in r²SCAN. A nearly gapless cell's index can be a fifth from the others'.", "check_against_measurements": {"summary": "Against measurements on chalcogenide films and glasses, this method's mean error, and its root-mean-square error in a change, were: density 3% low and 4% (32 cases, and 1 with no value); Young's modulus 14% low and 20% (32 cases); index 7% high and 11% (18 cases); dielectric constant κ 4% high and 24% (8 cases, and 2 with no value); Tauc gap 22% low and 29% (27 cases). Over amorphous materials of all sorts, they were 1% high and 2% for 50 bond lengths, and 1% high and 13% for 53 coordination numbers. Between like materials the Tauc gap did no better than predicting no change. There were too few cases to judge dielectric constant κ. No formation energy or thermal conductivity was compared.", "properties": {"density": {"bar": "met", "least_change_taken_as_resolved": "10%"}, "Young's modulus": {"bar": "missed, with an error in a change of 20%, against a bar of 13% and 44% for predicting no change", "least_change_taken_as_resolved": "22%"}, "refractive index": {"bar": "missed, with an error in a change of 11%, against a bar of 3.5% and 22% for predicting no change", "least_change_taken_as_resolved": "13%"}, "mean bond length": {"bar": "missed, with an error in a change of 2.7% among films, against a bar of 2% and 22% for predicting no change", "least_change_taken_as_resolved": "4%"}, "mean coordination number": {"bar": "missed, with an error in a change of 13% (15% among films), against a bar of 10% and 69% for predicting no change", "least_change_taken_as_resolved": "17%"}}, "failed": {"Tauc gap, between like materials": "an error in a change of 29%, against a bar of 9% and 24% for predicting no change"}}, "atoms_in_the_cell": {"Ge": 42, "Se": 58}, "density_g_per_cm3": 4.52, "youngs_modulus_gpa": 22.357, "mean_coordination": 2.8, "mean_bond_length_angstrom": 2.431, "formation_energy_ev_per_atom": -0.164, "bulk_modulus_gpa": 17.487, "shear_modulus_gpa": 8.686, "failures": [], "structure_from_the_learned_potential": {"cubic_cell_side_angstrom": 13.992, "positions_angstrom": {"Ge": [[3.658, 9.818, 1.884], [2.647, 2.287, 9.058], [1.038, 1.789, 3.74], [3.067, 5.771, 10.049], [10.274, 10.85, 4.977], [13.306, 11.456, 10.542], [11.49, 6.897, 0.129], [7.107, 10.732, 3.597], [4.424, 2.917, 12.031], [5.134, 5.201, 3.487], [8.256, 13.652, 8.825], [10.221, 13.334, 12.433], [6.44, 4.96, 0.356], [9.027, 0.526, 3.524], [2.671, 4.465, 3.116], [13.256, 13.324, 0.328], [0.221, 13.805, 10.164], [6.805, 7.155, 2.597], [12.73, 5.499, 11.62], [3.591, 2.469, 5.612], [0.839, 10.261, 13.638], [4.216, 10.299, 10.967], [7.174, 1.437, 0.656], [0.907, 11.59, 3.098], [7.04, 10.179, 10.813], [7.487, 2.737, 5.877], [9.235, 7.318, 11.46], [10.788, 1.806, 8.316], [13.121, 6.297, 3.489], [5.577, 6.568, 10.901], [1.145, 8.843, 5.347], [6.496, 12.923, 13.011], [13.406, 9.127, 11.847], [10.194, 5.434, 8.826], [1.519, 9.648, 8.836], [10.887, 3.43, 5.027], [13.063, 1.646, 11.413], [0.428, 3.738, 11.203], [2.71, 8.167, 3.547], [8.063, 8.017, 8.22], [11.6, 13.385, 7.78], [6.667, 11.369, 6.982]], "Se": [[4.799, 6.513, 1.034], [8.304, 11.434, 12.683], [2.352, 0.816, 10.849], [0.946, 3.979, 8.872], [6.976, 0.787, 4.655], [5.432, 11.65, 4.957], [8.53, 9.113, 4.518], [4.398, 7.179, 4.815], [6.998, 6.056, 8.978], [1.6, 8.306, 10.789], [13.989, 9.816, 1.883], [6.846, 8.127, 12.3], [12.706, 1.576, 13.788], [1.401, 6.499, 2.365], [8.979, 11.907, 6.929], [3.562, 1.202, 3.687], [11.54, 11.803, 13.874], [10.329, 8.695, 13.192], [5.947, 13.02, 8.496], [2.42, 4.723, 12.285], [5.423, 3.956, 6.118], [0.49, 11.138, 5.394], [11.336, 7.432, 2.429], [4.615, 3.493, 9.55], [6.094, 9.878, 1.595], [8.731, 4.328, 4.655], [1.843, 4.081, 5.402], [2.464, 8.242, 7.206], [9.205, 9.363, 9.841], [13.754, 0.565, 7.968], [13.328, 10.383, 8.344], [10.933, 1.024, 4.87], [9.11, 12.128, 3.026], [6.216, 13.402, 1.342], [8.41, 5.766, 1.228], [7.191, 1.127, 12.281], [5.522, 2.984, 1.285], [6.076, 9.161, 7.645], [13.274, 7.3, 5.605], [13.555, 13.527, 2.721], [8.249, 2.23, 8.122], [3.058, 0.886, 7.232], [4.426, 12.486, 12.09], [13.76, 6.896, 13.351], [12.563, 3.952, 3.402], [9.852, 7.183, 6.986], [10.96, 2.57, 10.617], [10.91, 4.837, 13.082], [11.113, 12.431, 10.162], [6.52, 4.506, 12.025], [3.163, 12.04, 2.525], [2.891, 11.505, 9.258], [9.357, 1.748, 1.515], [11.763, 3.794, 7.224], [1.306, 12.64, 13.405], [12.087, 6.798, 9.761], [3.035, 9.23, 13.67], [1.358, 3.133, 1.653]]}}, "structure_relaxed_by_dft": {"cubic_cell_side_angstrom": 14.101, "positions_angstrom": {"Ge": [[3.819, 10.16, 1.889], [2.567, 2.379, 9.07], [0.959, 2.188, 3.7], [2.98, 5.905, 10.049], [10.246, 10.917, 5.138], [13.431, 11.454, 10.656], [11.434, 6.942, 0.212], [7.14, 10.686, 3.637], [4.383, 2.986, 12.012], [5.286, 5.431, 3.414], [7.957, 13.695, 8.965], [10.37, 13.359, 12.578], [6.547, 4.819, 0.283], [9.004, 0.383, 3.73], [2.808, 4.857, 2.975], [13.43, 13.446, 0.34], [0.168, 13.879, 10.298], [7.256, 6.953, 2.475], [12.789, 5.537, 11.766], [3.568, 2.657, 5.535], [0.91, 10.367, 13.752], [4.35, 10.555, 11.208], [7.264, 1.425, 0.817], [1.021, 11.833, 3.104], [7.222, 10.298, 10.79], [7.448, 2.618, 6.01], [9.273, 7.288, 11.54], [10.818, 1.663, 8.472], [13.281, 6.345, 3.208], [5.54, 6.667, 10.957], [1.256, 8.996, 5.277], [6.714, 13.07, 13.114], [13.507, 9.108, 12.059], [10.224, 5.338, 8.876], [1.515, 9.561, 8.956], [10.934, 3.163, 5.096], [13.181, 1.653, 11.544], [0.417, 3.816, 11.343], [2.967, 8.472, 3.545], [8.14, 7.999, 8.31], [11.579, 13.33, 7.94], [6.596, 11.416, 7.016]], "Se": [[5.159, 6.598, 0.968], [8.459, 11.488, 12.798], [2.321, 0.845, 10.832], [0.892, 4.123, 8.992], [6.906, 0.663, 4.782], [5.423, 11.6, 4.927], [8.574, 9.143, 4.684], [4.773, 7.476, 4.692], [6.964, 6.079, 9.034], [1.519, 8.132, 10.874], [0.107, 9.999, 1.925], [6.864, 8.27, 12.278], [12.842, 1.582, 13.922], [1.892, 6.907, 2.165], [8.901, 11.964, 7.166], [3.513, 1.323, 3.677], [11.756, 11.849, 14.002], [10.352, 8.716, 13.229], [5.697, 13.223, 8.23], [2.466, 4.846, 12.327], [5.474, 3.981, 6.143], [0.784, 11.371, 5.412], [11.144, 7.447, 2.456], [4.616, 3.464, 9.541], [6.22, 9.983, 1.57], [8.78, 4.123, 4.811], [1.93, 4.404, 5.238], [2.573, 8.386, 7.212], [9.382, 9.302, 9.894], [13.703, 0.469, 8.07], [13.459, 10.372, 8.441], [10.876, 0.713, 5.134], [9.119, 12.128, 3.121], [6.33, 13.443, 1.353], [8.621, 5.338, 1.182], [7.486, 1.18, 12.55], [5.533, 2.942, 1.332], [6.134, 9.196, 7.791], [13.374, 7.711, 5.336], [13.734, 13.751, 2.721], [8.211, 2.121, 8.268], [2.75, 1.121, 7.105], [4.722, 12.879, 11.942], [13.772, 6.908, 13.581], [12.393, 3.902, 3.482], [9.847, 7.058, 7.015], [11.024, 2.484, 10.755], [10.981, 4.853, 13.195], [11.158, 12.341, 10.286], [6.504, 4.53, 12.032], [3.23, 12.398, 2.406], [2.738, 11.492, 9.604], [9.422, 1.674, 1.785], [11.768, 3.617, 7.319], [1.347, 12.754, 13.45], [12.08, 6.775, 9.868], [3.192, 9.489, 13.754], [1.472, 3.461, 1.598]]}}, "run_times": ["melt and quench on a learned NEP in LAMMPS, and an anneal on PET-MAD-S 1.6, 6 runs (100 atoms): 879 to 1,271 s each on 4 vCPUs (AMD EPYC).", "r²SCAN+rVV10 relaxation in VASP, 6 runs (100 atoms): 599 to 1,491 s each on 16 vCPUs (AMD EPYC, Intel Xeon).", "r²SCAN response to a field in VASP, 4 runs (100 atoms): 952 to 1,137 s each on 16 vCPUs (Intel Xeon).", "r²SCAN+rVV10 force constants in VASP, 4 runs (100 atoms): 426 to 960 s each on 16 vCPUs (AMD EPYC, Intel Xeon).", "r²SCAN+rVV10 elastic constants in VASP, 6 runs (100 atoms): 595 to 1,159 s each on 16 vCPUs (AMD EPYC, Intel Xeon).", "HSE06 levels in VASP, 4 runs (100 atoms): 144 to 221 s each on 16 vCPUs (AMD EPYC, Intel Xeon).", "r²SCAN optical spectrum in VASP, 4 runs (100 atoms): 330 to 411 s each on 16 vCPUs (Intel Xeon)."]}